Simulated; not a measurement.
{"formula": "KAu3In4", "space_group": "P4/mmm", "property": "electric field gradients and quadrupole couplings", "method": {"name": "r²SCAN", "program": "dft", "known_error": "These runs use's own PAW data, which differ from the ground state's."}, "notes": ["The gradients are for atoms at rest. Vzz is the tensor's principal value of largest size. A coupling is the size of eQVzz/h, for the isotope's tabulated quadrupole moment Q (Stone, IAEA, INDC(NDS)-0833, 2021). A site's number counts its element's sites in the structure's order.", "Spin–orbit coupling is left out, which can move the gradients at and beside Au and In. In our tests it moved some heavy elements' by next to nothing, and Bi's in Bi₂Se₃ by over half."], "caution": "Some of these results are doubtful; see the notes after them.", "values": {"sites": {"K": {"Vzz_1e21_V_per_m2": 1.51, "asymmetry": 0.0, "isotope": "39K", "quadrupole_coupling_size_MHz": 2.2, "highest_NQR_line_MHz": 1.1}, "Au1": {"Vzz_1e21_V_per_m2": 6.41, "asymmetry": 0.0, "Vzz_axis": "along c", "isotope": "197Au", "quadrupole_coupling_size_MHz": 84.7, "highest_NQR_line_MHz": 42.4}, "Au2": {"Vzz_1e21_V_per_m2": -9.43, "asymmetry": 0.0, "Vzz_axis": "along c (towards a neighbouring Au)", "isotope": "197Au", "quadrupole_coupling_size_MHz": 125, "highest_NQR_line_MHz": 62.4}, "In": {"Vzz_1e21_V_per_m2": -1.68, "asymmetry": 0.89, "isotope": "115In", "quadrupole_coupling_size_MHz": 31.3, "highest_NQR_line_MHz": 4.87}}}, "structure": {"cell": {"a": 4.707, "c": 9.064}, "sites": [["K", "1a", 0, 0, 0], ["Au", "1b", 0, 0, 0.5], ["Au", "2h", 0.5, 0.5, 0.1527], ["In", "4i", 0, 0.5, 0.3205]], "relaxed_in": "r²SCAN", "starting_structure": "a calculated one from the Alexandria database"}, "ground_state": {"method": "r²SCAN", "program": "dft", "energy_above_hull_meV_per_atom": 22, "magnetic_order": "none"}, "notes_on_the_results": {"notes": ["At Au1, a coarser mesh of k-points changes the gradient by 7%.", "By Löwdin's projections in the DFT code, Au1's d orbitals hold 9.60 electrons, and dxy + dx²−y² − (dxz + dyz)/2 − dz² is −0.02, with z along the axis of Vzz; Au2's d orbitals hold 9.71 electrons, and dxy + dx²−y² − (dxz + dyz)/2 − dz² is −0.02, with z along the axis of Vzz. These counts move charge from anions to cations, so they compare only between sites with like neighbours, and to about 0.03 electron. A positive imbalance makes Vzz more positive, but uneven p orbitals, which aren't counted, often outweigh it.", "The gradient at Au1 and Au2 is less sure than the known error says. Those of linear gold(I) were 11 to 38% too small, and those of square-planar gold(III) up to 1.9 mm/s off, most of all where the measured one is near zero.", "At K and In, a coarser mesh of k-points may change the gradient by up to a quarter, or by 0.04 × 10²¹ V/m² where it is small.", "Where the asymmetry is near 1, Vzz's sign and axis say little."]}, "run_times": {"this_property": ["r²SCAN single point with electric field gradients (8 atoms, 1,944 k-points): 66 s on 4 vCPUs (Intel Xeon).", "r²SCAN single point with electric field gradients on a coarser k-mesh as a check (8 atoms, 968 k-points): 42 s on 4 vCPUs (Intel Xeon).", "r²SCAN single point (8 atoms, 432 k-points): 22 s on 4 vCPUs (Intel Xeon).", "Together these used 8.7 vCPU-minutes."]}}